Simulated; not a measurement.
{"formula": "V6RuRh", "space_group": "Cmmm", "property": "electric field gradients and quadrupole couplings", "method": {"name": "r²SCAN", "program": "dft", "known_error": "In our tests on 74 crystals, 83 quadrupole couplings of various elements lay typically 10% from the measured ones, and within 25% four times in five, though small ones can be far off."}, "notes": ["The gradients are for atoms at rest. Vzz is the tensor's principal value of largest size. A coupling is the size of eQVzz/h, for the isotope's tabulated quadrupole moment Q (Stone, IAEA, INDC(NDS)-0833, 2021). A site's number counts its element's sites in the structure's order."], "caution": "Some of these results are doubtful; see the notes after them.", "values": {"sites": {"V1": {"Vzz_1e21_V_per_m2": 0.99, "asymmetry": 0.45, "Vzz_axis": "at 24° to its shortest bond (to Rh)", "isotope": "51V", "quadrupole_coupling_size_MHz": 1.24, "highest_NQR_line_MHz": 0.261}, "V2": {"Vzz_1e21_V_per_m2": 0.92, "asymmetry": 0.46, "Vzz_axis": "along c", "isotope": "51V", "quadrupole_coupling_size_MHz": 1.16, "highest_NQR_line_MHz": 0.243}, "V3": {"Vzz_1e21_V_per_m2": -3.42, "asymmetry": 0.02, "Vzz_axis": "along a", "isotope": "51V", "quadrupole_coupling_size_MHz": 4.3, "highest_NQR_line_MHz": 0.92}, "Ru": {"Vzz_1e21_V_per_m2": 10.2, "asymmetry": 0.04, "isotope": "101Ru", "quadrupole_coupling_size_MHz": 114, "highest_NQR_line_MHz": 34.2}, "Rh": {"Vzz_1e21_V_per_m2": 7.32, "asymmetry": 0.11}}}, "structure": {"cell": {"a": 5.931, "b": 8.446, "c": 4.212}, "sites": [["V", "4e", 0.25, 0.25, 0], ["V", "4h", 0.2445, 0, 0.5], ["V", "4j", 0, 0.2509, 0.5], ["Ru", "2a", 0, 0, 0], ["Rh", "2b", 0.5, 0, 0]], "relaxed_in": "r²SCAN", "starting_structure": "a calculated one from the Alexandria database"}, "ground_state": {"method": "r²SCAN", "program": "dft", "energy_above_hull_meV_per_atom": 38, "magnetic_order": "none"}, "notes_on_the_results": {"notes": ["By Löwdin's projections, V1's d orbitals hold 3.92 electrons, and dxy + dx²−y² − (dxz + dyz)/2 − dz² is +0.26, with z along the axis of Vzz; V2's d orbitals hold 3.92 electrons, and dxy + dx²−y² − (dxz + dyz)/2 − dz² is +0.26, with z along the axis of Vzz; V3's d orbitals hold 4.05 electrons, and dxy + dx²−y² − (dxz + dyz)/2 − dz² is −0.04, with z along the axis of Vzz. These counts move charge from anions to cations, so they compare only between sites with like neighbours, and to about 0.03 electron. A positive imbalance makes Vzz more positive, but uneven p orbitals, which aren't counted, often outweigh it.", "At Ru and Rh, a coarser mesh of k-points may change the gradient by up to a quarter, or by 0.04 × 10²¹ V/m² where it is small."]}, "run_times": {"this_property": ["r²SCAN single point with electric field gradients, 2 runs (8 atoms): 20 s (1,728 k-points) and 68 s (3,920 k-points) on 16 vCPUs (Intel Xeon).", "r²SCAN single point (8 atoms, 900 k-points): 41 s on 4 vCPUs (Intel Xeon).", "Together these used 26 vCPU-minutes."]}}